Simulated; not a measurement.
{"formula": "Cu7AgAu4", "space_group": "C2/m", "property": "plasma frequency and Fermi velocity", "method": {"name": "r²SCAN", "program": "The DFT code and BoltzTraP2 26.3.1", "known_error": "In our tests on 28 metals, its plasma frequencies missed the measured ones by 13% in the median and were mostly too high, most of all in the magnets Fe and FeSn, at 1.7 and 2.6 times the measured."}, "notes": ["BoltzTraP2 interpolated the bands from 6958 irreducible k-points. The sums over the Fermi surface are at 300 K, without spin–orbit coupling. The plasma frequency is Drude's, unscreened. All electrons are taken to have one mean free path λ, which isn't calculated. Correlations that make electrons heavier are left out."], "structure": {"cell": {"a": 16.986, "b": 3.918, "c": 5.382, "beta": 103.94}, "sites": [["Cu", "2a", 0, 0, 0], ["Cu", "4i", 0.2325, 0, 0.8411], ["Cu", "4i", 0.2989, 0, 0.4738], ["Cu", "4i", 0.4412, 0, 0.7251], ["Ag", "2c", 0, 0, 0.5], ["Au", "4i", 0.1544, 0, 0.2048], ["Au", "4i", 0.3984, 0, 0.1862]], "relaxed_in": "r²SCAN", "starting_structure": "a calculated one from the Alexandria database"}, "values": {"plasma_frequency_eV": 6.35, "rms_fermi_velocity_1e5_m_per_s": 9.33, "resistivity_times_mean_free_path_1e-16_ohm_m2": 11.9, "lowest_plasma_frequency_eV": 5.9, "highest_plasma_frequency_eV": 6.72, "resistivity_times_mean_free_path_along_best_axis_1e-16_ohm_m2": 10.7, "resistivity_times_mean_free_path_along_worst_axis_1e-16_ohm_m2": 13.6}, "ground_state": {"method": "r²SCAN", "program": "dft", "energy_above_hull_meV_per_atom": 90, "magnetic_order": "none"}, "notes_on_the_results": {"notes": ["The plasma frequency is 6.72 eV at 2° from the normal to the bc plane, 6.39 at 2° from c and 5.90 along b, with a root mean square of 6.35. On their own k-mesh, these sums have 0.26 states per eV and atom at the Fermi level.", "The resistivity times λ is 10.7 × 10⁻¹⁶ Ω m² along a, 11.7 normal to the ab plane and 13.6 along b, with a harmonic mean of 11.9."]}, "run_times": {"this_property": ["r²SCAN single point with band energies, 22 runs (12 atoms, 240 k-points): from 23 s (bands at 456 k-points) to 89 s (bands at 696 k-points) on 16 vCPUs (Intel Xeon), summing to 16 min.", "BoltzTraP2, band interpolation and Boltzmann transport, 4 runs (12 atoms, 7 bands): from 10 s (137 irreducible k-points) to 38 s (2,563 irreducible k-points) on 4 vCPUs (AMD EPYC), summing to 71 s.", "BoltzTraP2, band interpolation and Boltzmann transport (12 atoms, 7 bands, 6,958 irreducible k-points): 2.2 min on 32 vCPUs (AMD EPYC).", "Together these used 5.6 vCPU-hours."]}}